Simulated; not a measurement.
{"formula": "HfTiC2", "space_group": "R-3m", "property": "optical response and colour of a metal", "method": {"name": "r²SCAN", "program": "dft", "known_error": "In our tests on 21 metals, its reflectance near 633 nm missed the measured one by 4 percentage points in the median, but by 19 to 28 in copper, TiN and AuAl₂, and in an earlier test by 38 in VN."}, "notes": ["The spectrum is that of independent particles, without local fields or spin–orbit coupling. The free electrons' damping isn't calculated, but taken as 0.1 eV. The transitions between bands are smeared by 0.1 eV, and their lifetimes, which would smooth peaks and dips, are left out.", "A reflectance is a flat surface's at normal incidence, and the colour is that of its mirror reflection in daylight. They and ε are means over polarisations. The film is free-standing and has that mean ε, and the sunlight is AM1.5G. The sphere is far smaller than the wavelength, and a value for a range is a mean over photon energy.", "The lowest plasmon is taken as the first energy at which ε₁ rises through zero with an ε₂ under 2, or under 5 if that zero is sharp. The strongest peak of energy loss can lie far higher. Over 8 eV ε₁ often grazes zero, so the plasmon can be many eV wide, and another zero could have counted. Its energy hasn't been tested against measurement."], "values": {"unscreened_plasma_energy_of_free_electrons_eV": 3.77, "polarisation_of_plasmon_and_onset": "none, as they are those of the mean ε", "lowest_plasmon_eV": 22.23, "interband_onset_eV": null, "reflectance_percent": {"450 nm": 41, "550 nm": 44, "633 nm": 46, "650 nm": 46}, "permittivity_at_633_nm": {"ε1": 4.8, "ε2": 16}, "interband_ε2": {"0.5 eV": 28, "0.75 eV": 32, "1 eV": 26, "1.25 eV": 21, "1.5 eV": 18, "2 eV": 15, "3 eV": 13, "5 eV": 9.9}, "colour_CIELAB": {"L*": 72, "a*": 1, "b*": 3, "C*": 3}, "sunlight_absorbed_by_an_opaque_piece_percent": 51, "daylight_through_a_10_nm_film_percent": 30, "width_of_hyperbolic_range_eV": 0.0, "absorption_of_a_small_sphere_in_water_um2_per_um3": {"400 to 700 nm": 14, "700 to 1350 nm": 6.4}, "mean_interband_ε2_from_800_to_2500_nm": 25}, "structure": {"cell": {"a": 3.182, "c": 15.513}, "sites": [["Hf", "3a", 0, 0, 0], ["Ti", "3b", 0, 0, 0.5], ["C", "6c", 0, 0, 0.246]], "relaxed_in": "r²SCAN", "starting_structure": "a calculated one from the Materials Project"}, "ground_state": {"method": "r²SCAN", "program": "dft", "energy_above_hull_meV_per_atom": 47, "magnetic_order": "none"}, "notes_on_the_results": {"notes": ["The free electrons' plasma energy is 3.77 eV (3.7 across c and 3.9 along c). The mean ε₁ first rises through zero at 1.00 eV, but with an ε₂ of 27 that is too damped to count as a plasmon. The lowest zero that is sharp, or has little loss, is the plasmon at 22.23 eV.", "Up to 8 eV, the mean ε₂ of the transitions between bands has a local peak of 33 at 0.7 eV. It is already over 1 at 0.3 eV, the lowest energy that is looked at, so no onset is given. A clear window, in which it stays under 1 just above the plasmon, is looked for only where the plasmon lies under 5 eV.", "The absorption of a small sphere of it in water has no strong, clear peak between 0.5 and 5 eV, but rises to 43 μm² per μm³ by 5 eV. The sphere's plasmon needs ε₁ near −3.5 and a small ε₂.", "From 6.42 eV to 7.53 eV, ε₁ is negative for one polarisation and positive for another, and that is the widest of several such stretches. But to count as hyperbolic it has to be larger in size than ε₂ in both, and no such range is 0.05 eV wide. Within that stretch it comes nearest at 7.36 eV, where ε is −1.3 + 6.5i across c and 0.66 + 7.6i along c."]}, "run_times": {"this_property": ["r²SCAN single point with independent-particle optics (4 atoms, 1,372 k-points, 26 empty bands): 12 min on 4 vCPUs (AMD EPYC)."]}}